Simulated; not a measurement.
{"formula": "Ba3SrMo4O16", "space_group": "P1", "property": "second-order optical susceptibility", "method": {"name": "r²SCAN perturbation theory to third order, for the electrons at low frequency with the ions held", "program": "The DFT code, with our own scripts for the figures over directions", "known_error": "In our tests on 17 crystals with gaps over 1.5 eV in r²SCAN, a main entry was typically 15% from the one measured with infrared light and at worst 3 times it, in NaNO₂, and small entries were far rougher."}, "notes": ["The response has local fields but no excitons, and keeps r²SCAN's own gap, which is about 4.4 eV on its k-mesh, though a mesh can miss the band edges.", "d is half of χ⁽²⁾, in Voigt's notation with x along a and y in the plane of a and b. Symmetry, and Kleinman's at low frequency, gives the entries that aren't listed, and all change sign in the inverted crystal.", "A powder's d is Kurtz and Perry's root mean square over orientations, which ignores phase matching. The largest d is a size, without its sign.", "Miller's ratio is the powder's d over the cube of the mean linear susceptibility.", "The remaining notes are on the crystal's structure and ground state.", "In a wide-gap oxide of Ti, V, Nb, Ta, Mo or W, the gap in r²SCAN is typically 0 to 15% below the measured edge of absorption, by our tests."], "values": {"powder_d_pm_per_V": 0.17, "largest_d_with_pump_and_harmonic_polarised_alike_pm_per_V": 0.25, "light_polarised_for_that_d": "at θ = 16° from z and φ = 138° from x", "d_pm_per_V": {"d33": -0.2, "d16": 0.17, "d32": 0.1, "d22": -0.08, "d13": 0.07, "d23": -0.07, "d14": 0.06, "d31": 0.06, "d12": -0.05, "d11": -0.02}, "refractive_indices_for_light_polarised": {"at θ = 68° from z and φ = 86° from x": 1.84, "at θ = 86° from z and φ = −6° from x": 1.845, "at θ = 23° from z and φ = −105° from x": 1.845}, "miller_ratio_pm_per_V": 0.012}, "structure": {"cell": {"a": 5.561, "b": 7.418, "c": 10.814, "alpha": 72.61, "beta": 75.07, "gamma": 68}, "sites": [["Ba", "1a", 0, 0, 0], ["Ba", "1a", 0.0032, 0.5022, 0.4957], ["Ba", "1a", 0.7504, 0.6244, 0.8725], ["Sr", "1a", 0.7507, 0.1268, 0.3742], ["Mo", "1a", 0.2505, 0.3705, 0.1279], ["Mo", "1a", 0.2509, 0.8815, 0.6182], ["Mo", "1a", 0.5009, 0.755, 0.2526], ["Mo", "1a", 0.5023, 0.2474, 0.743], ["O", "1a", 0.0366, 0.1095, 0.5401], ["O", "1a", 0.0513, 0.6073, 0.0522], ["O", "1a", 0.081, 0.1981, 0.1547], ["O", "1a", 0.1098, 0.6926, 0.6445], ["O", "1a", 0.1848, 0.8163, 0.3503], ["O", "1a", 0.19, 0.3037, 0.8444], ["O", "1a", 0.2941, 0.8854, 0.774], ["O", "1a", 0.3152, 0.3676, 0.2806], ["O", "1a", 0.461, 0.7572, 0.0948], ["O", "1a", 0.4605, 0.2431, 0.5867], ["O", "1a", 0.5539, 0.3141, 0.0201], ["O", "1a", 0.5649, 0.8333, 0.5175], ["O", "1a", 0.6545, 0.4285, 0.7215], ["O", "1a", 0.6596, 0.9318, 0.2333], ["O", "1a", 0.6961, 0.5156, 0.3288], ["O", "1a", 0.7055, 0.0152, 0.8218]], "relaxed_in": "r²SCAN", "starting_structure": "a calculated one from the Materials Project"}, "ground_state": {"method": "r²SCAN", "program": "dft", "energy_above_hull_meV_per_atom": 5, "magnetic_order": "none"}, "run_times": {"this_property": ["r²SCAN DFPT Raman tensors and χ⁽²⁾ with their ground state (24 atoms, 18 k-points, 24-point k-mesh for the density and further k-points of its own for the field's response): 93 s on 16 vCPUs (AMD EPYC)."]}}